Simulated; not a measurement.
{"formula": "Ba3Zn2Al4", "space_group": "P-6m2", "property": "Bader charges", "method": {"name": "r²SCAN, with Bader's analysis of the density", "program": "our DFT code", "known_error": "In our tests on over 100 crystals, our DFT code's and VASP's mean charges of an element differed by 0.01 e in the median, and by about 0.3 e at most, in perchlorates, where our DFT code's match a calculation with all the electrons."}, "notes": ["Sites are numbered by element in the order of the structure's list, and are given only where an element's atoms differ by 0.05 e or more.", "A Bader charge is not an oxidation state: in a salt it's usually smaller, and in an alloy it also counts how the atoms share the space.", "Our own script averages the atoms' charges, and gives any maximum of the density on a bond between two like atoms of a non-metal or metalloid to those atoms.", "Electrons between the atoms, as in an electride, count as an atom's unless the density has a maximum there."], "caution": "The crystal's structure or ground state is in some doubt; see the notes after the results.", "structure": {"cell": {"a": 4.527, "c": 31.068}, "sites": [["Ba", "2g", 0, 0, 0.0813], ["Ba", "2g", 0, 0, 0.2506], ["Ba", "2g", 0, 0, 0.4148], ["Zn", "1c", "1/3", "2/3", 0], ["Zn", "1e", "2/3", "1/3", 0], ["Zn", "2h", "1/3", "2/3", 0.3326], ["Al", "1d", "1/3", "2/3", 0.5], ["Al", "1f", "2/3", "1/3", 0.5], ["Al", "2h", "1/3", "2/3", 0.1652], ["Al", "2i", "2/3", "1/3", 0.1655], ["Al", "2i", "2/3", "1/3", 0.3327]], "relaxed_in": "r²SCAN", "starting_structure": "a calculated one from the Alexandria database"}, "values": {"mean_charges_e": {"Ba": 1.2, "Zn": -0.82, "Al": -0.49}, "charges_of_unlike_sites_e": {"Zn1": -0.57, "Zn2": -0.57, "Zn3": -1.08, "Al1": -0.6, "Al2": -0.6, "Al3": -0.61, "Al4": -0.61, "Al5": -0.13}, "mean_basin_volumes_Å3": {"Ba": 31.1, "Zn": 30.1, "Al": 30.5}}, "ground_state": {"method": "r²SCAN", "program": "our DFT code", "energy_above_hull_meV_per_atom": 60, "magnetic_order": "ferrimagnetic", "kind_of_order_is_decided_in_this_method": false}, "notes_on_the_results": {"notes": ["The remaining notes are on the crystal's structure and ground state.", "DFT often gives a metal weak moments that the real one lacks, so this one's may not be real."]}, "run_times": {"this_property": ["Our DFT code, r²SCAN single point with Bader charges (18 atoms, 242 k-points, spin-polarised): 2.2 min on 16 vCPUs (Intel Xeon)."]}}